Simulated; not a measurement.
{"formula": "CaZn2N2", "space_group": "P-3m1", "property": "relaxed structure and ground state", "method": {"name": "SCAN", "program": "VASP 6.6.1", "in_general": "The crystal is relaxed with density functional theory in VASP, a plane-wave PAW code, using SCAN, a meta-GGA functional, with spin. DFT starts from a learned potential's guess (PET-MAD or PET-OMat) where that lies near the starting structure, and from the starting structure too where the guess goes far. A few collinear magnetic orders are tried wherever a moment survives, and the relaxation keeps the starting symmetry unless such an order lowers it. All this is at 0 K, for perfectly ordered crystals, without zero-point energy, spin–orbit coupling, a Hubbard U or long-range dispersion forces. VASP gives the energies, forces and stresses, and our own optimiser moves the atoms and the cell, with the stress corrected for the finite cutoff."}, "structure": {"cell": {"a": 3.435, "c": 5.958}, "sites": [["Ca", "1a", 0, 0, 0], ["Zn", "2d", "1/3", "2/3", 0.3623], ["N", "2d", "1/3", "2/3", 0.7388]], "relaxed_in": "SCAN", "starting_structure": "a calculated one from the Materials Project", "before_relaxation": {"space_group": "P-3m1", "cell": {"a": 3.446, "c": 5.99}, "sites": [["Ca", "1a", 0, 0, 0], ["Zn", "2d", "1/3", "2/3", 0.362], ["N", "2d", "1/3", "2/3", 0.7384]]}}, "values": {"volume_Å3_per_atom": 12.17, "density_g_per_cm3": 5.42, "formation_energy_eV_per_atom": -0.532, "band_gap_eV": 1.1, "least_direct_gap_eV": 1.1, "magnetic_order": "none"}, "notes_on_the_results": {"notes": ["Relaxed CaZn₂N₂: space group P-3m1, 5 atoms in the primitive cell, 12.17 Å³ per atom, 5.42 g/cm³", "Neighbours: Ca has 6 N at 2.52 Å and 6 Zn at 2.93 Å [CaN₆ octahedron, angles 86 to 94°]. Zn has 4 N (3 at 2.07 and 1 at 2.24 Å), 3 Zn at 2.57 Å and 3 Ca at 2.93 Å [ZnN₄ tetrahedron]. N has 4 Zn (3 at 2.07 and 1 at 2.24 Å) and 3 Ca at 2.52 Å. The shortest Ca–Ca distance is 3.43 Å.", "Formation energy: −0.532 eV per atom, from fcc Ca (space group Fm-3m), hcp Zn (space group P6_3/mmc) and N₂ molecules.", "Magnetism: no moments survive from a start with parallel spins.", "Band gap (SCAN): 1.10 eV, direct, at Γ."]}, "run_times": {"this_calculation": ["VASP, SCAN single point, 2 runs (5 atoms): 73 s (81 k-points, spin-polarised, light settings) and 2.4 min (375 k-points) on 4 vCPUs (AMD EPYC).", "The learned potential PET-OMat, finite-difference Hessian to precondition DFT's relaxation (5 atoms): 12 s on 4 vCPUs (Intel Xeon).", "VASP, SCAN relaxation (5 atoms, 81 k-points, 3 steps): 2.9 min on 4 vCPUs (AMD EPYC).", "VASP, SCAN single point with band energies (5 atoms, 196 k-points, bands at 134 k-points): 5.6 min on 4 vCPUs (AMD EPYC).", "Together these used 49 vCPU-minutes."]}}